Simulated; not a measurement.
{"series": "Core levels after adsorption of the dimethylaminosilanes on bare CoSi₂(111), ending in a Si–Co–Si trilayer", "what_changes": "the number of amino groups", "about": "These values are gathered from the members' own records, and the series may have further members that aren't given here. A pair of members is compared in the methods that have both. The methods disagree on it if two put it in opposite orders, each by more than any stated margin, and it's otherwise too close to tell if one is within that margin. Signs are counted likewise. A percentage is null where the mean size is within the margin. Agreement between methods doesn't show that they're right.", "quantities": [{"quantity": "Si 2p3/2 binding energy from the Fermi level, in eV", "methods_and_checks": ["Plane-wave PAW DFT in VASP 6.6.1, as the difference of total energies with and without a core hole, corrected on a surface for the hole's periodic images. Each functional takes the same structure, which r²SCAN+rVV10 in our DFT code relaxed, mostly from a learned potential's proposal. Each element's binding energies are tied to one measured line, so the functionals' agreement on their size shows little, and it's their changes between members that test them. The runs have a frozen core, and on our test molecules r²SCAN's 2p shifts of Al, Si, P and S were on average 6 to 7% larger than all-electron PySCF's, by up to 0.6 eV, and some metals' were off by as large a share or more. A small shift whose initial- and final-state parts nearly cancel can be off by a larger one. A member with unlike atoms of an element gives the sort that its note names. Unless the quantity names an element, that atom can be of another element from one member to the next, as the one that binds comes first. Outside metals each face has its own zero, its vacuum level, so a change of binding energy between faces includes that of their potentials, and spectra wouldn't show it as it stands. Members can differ in their site and coverage, and their own records have the known errors."], "members": [{"member": "SiH3(NMe2)", "note": "2p3/2 of Si in SiH3(NMe2), bonded to 3 H and N; its sort is unchecked against measurements", "r²SCAN": 101.28, "RPBE": 101.28, "PBEsol": 101.2}, {"member": "SiH2(NMe2)2", "note": "2p3/2 of Si in SiH2(NMe2)2, bonded to 2 H and 2 N, and to Co of the surface; its own record has a doubt; its sort is unchecked against measurements", "r²SCAN": 99.9, "RPBE": 99.96, "PBEsol": 99.96}, {"member": "SiH(NMe2)3", "note": "2p3/2 of Si in SiH(NMe2)3, bonded to H and 3 N; its own record has a doubt; its sort is unchecked against measurements. With a hole in every cell the work function is under 2 eV, so the species probably draws too many electrons.", "r²SCAN": 102.41, "RPBE": 102.35, "PBEsol": 102.27}], "agreement": {"margin": 0.1, "all methods": {"on_each_member's_sign": {"agree": 3, "disagree": 0}, "on_each_pair's_order": {"agree": 3, "disagree": 0}}, "RPBE against r²SCAN": {"on_each_member's_sign": {"agree": 3, "disagree": 0}, "on_each_pair's_order": {"agree": 3, "disagree": 0}, "mean_difference": 0.0, "mean_absolute_difference_as_percent_of_the_mean_size": 0.0, "mean_absolute_difference_in_changes_between_members_as_percent_of_their_mean_size": 4.8}, "PBEsol against r²SCAN": {"on_each_member's_sign": {"agree": 3, "disagree": 0}, "on_each_pair's_order": {"agree": 3, "disagree": 0}, "mean_difference": -0.0533, "mean_absolute_difference_as_percent_of_the_mean_size": 0.1, "mean_absolute_difference_in_changes_between_members_as_percent_of_their_mean_size": 8.0}}}, {"quantity": "shift of the named atom's line from the free molecule's, in eV", "methods_and_checks": ["Plane-wave PAW DFT in VASP 6.6.1, as the difference of total energies with and without a core hole, corrected on a surface for the hole's periodic images. Each functional takes the same structure, which r²SCAN+rVV10 in our DFT code relaxed, mostly from a learned potential's proposal. Each element's binding energies are tied to one measured line, so the functionals' agreement on their size shows little, and it's their changes between members that test them. The runs have a frozen core, and on our test molecules r²SCAN's 2p shifts of Al, Si, P and S were on average 6 to 7% larger than all-electron PySCF's, by up to 0.6 eV, and some metals' were off by as large a share or more. A small shift whose initial- and final-state parts nearly cancel can be off by a larger one. A member with unlike atoms of an element gives the sort that its note names. Unless the quantity names an element, that atom can be of another element from one member to the next, as the one that binds comes first. Outside metals each face has its own zero, its vacuum level, so a change of binding energy between faces includes that of their potentials, and spectra wouldn't show it as it stands. Members can differ in their site and coverage, and their own records have the known errors."], "members": [{"member": "SiH3(NMe2)", "note": "2p3/2 of Si in SiH3(NMe2), bonded to 3 H and N; counted from free SiH3(NMe2)'s Si bonded to 3 H and N; its sort is unchecked against measurements", "r²SCAN": -0.14, "RPBE": -0.32, "PBEsol": -0.28}, {"member": "SiH2(NMe2)2", "note": "2p3/2 of Si in SiH2(NMe2)2, bonded to 2 H and 2 N, and to Co of the surface; counted from free SiH2(NMe2)2's Si bonded to 2 H and 2 N; its own record has a doubt; its sort is unchecked against measurements", "r²SCAN": -1.15, "RPBE": -1.24, "PBEsol": -1.12}, {"member": "SiH(NMe2)3", "note": "2p3/2 of Si in SiH(NMe2)3, bonded to H and 3 N; counted from free SiH(NMe2)3's Si bonded to H and 3 N; its own record has a doubt; its sort is unchecked against measurements. With a hole in every cell the work function is under 2 eV, so the species probably draws too many electrons.", "r²SCAN": 1.54, "RPBE": 1.34, "PBEsol": 1.38}], "agreement": {"margin": 0.1, "all methods": {"on_each_member's_sign": {"agree": 3, "disagree": 0}, "on_each_pair's_order": {"agree": 3, "disagree": 0}}, "RPBE against r²SCAN": {"on_each_member's_sign": {"agree": 3, "disagree": 0}, "on_each_pair's_order": {"agree": 3, "disagree": 0}, "mean_difference": -0.157, "mean_absolute_difference_as_percent_of_the_mean_size": 16.6, "mean_absolute_difference_in_changes_between_members_as_percent_of_their_mean_size": 4.1}, "PBEsol against r²SCAN": {"on_each_member's_sign": {"agree": 3, "disagree": 0}, "on_each_pair's_order": {"agree": 3, "disagree": 0}, "mean_difference": -0.09, "mean_absolute_difference_as_percent_of_the_mean_size": 11.7, "mean_absolute_difference_in_changes_between_members_as_percent_of_their_mean_size": 7.1}}}, {"quantity": "N 1s binding energy from the Fermi level, in eV", "methods_and_checks": ["Plane-wave PAW DFT in VASP 6.6.1, as the difference of total energies with and without a core hole, corrected on a surface for the hole's periodic images. Each functional takes the same structure, which r²SCAN+rVV10 in our DFT code relaxed, mostly from a learned potential's proposal. Each element's binding energies are tied to one measured line, so the functionals' agreement on their size shows little, and it's their changes between members that test them. The runs have a frozen core, and on our test molecules r²SCAN's 2p shifts of Al, Si, P and S were on average 6 to 7% larger than all-electron PySCF's, by up to 0.6 eV, and some metals' were off by as large a share or more. A small shift whose initial- and final-state parts nearly cancel can be off by a larger one. A member with unlike atoms of an element gives the sort that its note names. Unless the quantity names an element, that atom can be of another element from one member to the next, as the one that binds comes first. Outside metals each face has its own zero, its vacuum level, so a change of binding energy between faces includes that of their potentials, and spectra wouldn't show it as it stands. Members can differ in their site and coverage, and their own records have the known errors."], "members": [{"member": "SiH3(NMe2)", "note": "1s of N in SiH3(NMe2), bonded to 2 C and Si, and to Si of the surface; its sort is unchecked against measurements", "r²SCAN": 399.88, "RPBE": 399.9, "PBEsol": 400.01}, {"member": "SiH2(NMe2)2", "note": "1s of N in SiH2(NMe2)2, bonded to 2 C and Si, and to Si of the surface; its own record has a doubt; its sort is unchecked against measurements", "r²SCAN": 398.68, "RPBE": 398.73, "PBEsol": 398.88}, {"member": "SiH(NMe2)3", "note": "1s of N in SiH(NMe2)3, bonded to 2 C and Si, and to Si of the surface; its own record has a doubt; its sort is unchecked against measurements. With a hole in every cell the work function is under 2 eV, so the species probably draws too many electrons.", "r²SCAN": 400.16, "RPBE": 400.17, "PBEsol": 400.27}], "agreement": {"margin": 0.1, "all methods": {"on_each_member's_sign": {"agree": 3, "disagree": 0}, "on_each_pair's_order": {"agree": 3, "disagree": 0}}, "RPBE against r²SCAN": {"on_each_member's_sign": {"agree": 3, "disagree": 0}, "on_each_pair's_order": {"agree": 3, "disagree": 0}, "mean_difference": 0.0267, "mean_absolute_difference_as_percent_of_the_mean_size": 0.0, "mean_absolute_difference_in_changes_between_members_as_percent_of_their_mean_size": 2.7}, "PBEsol against r²SCAN": {"on_each_member's_sign": {"agree": 3, "disagree": 0}, "on_each_pair's_order": {"agree": 3, "disagree": 0}, "mean_difference": 0.147, "mean_absolute_difference_as_percent_of_the_mean_size": 0.0, "mean_absolute_difference_in_changes_between_members_as_percent_of_their_mean_size": 6.1}}}, {"quantity": "C 1s binding energy from the Fermi level, in eV", "methods_and_checks": ["Plane-wave PAW DFT in VASP 6.6.1, as the difference of total energies with and without a core hole, corrected on a surface for the hole's periodic images. Each functional takes the same structure, which r²SCAN+rVV10 in our DFT code relaxed, mostly from a learned potential's proposal. Each element's binding energies are tied to one measured line, so the functionals' agreement on their size shows little, and it's their changes between members that test them. The runs have a frozen core, and on our test molecules r²SCAN's 2p shifts of Al, Si, P and S were on average 6 to 7% larger than all-electron PySCF's, by up to 0.6 eV, and some metals' were off by as large a share or more. A small shift whose initial- and final-state parts nearly cancel can be off by a larger one. A member with unlike atoms of an element gives the sort that its note names. Unless the quantity names an element, that atom can be of another element from one member to the next, as the one that binds comes first. Outside metals each face has its own zero, its vacuum level, so a change of binding energy between faces includes that of their potentials, and spectra wouldn't show it as it stands. Members can differ in their site and coverage, and their own records have the known errors."], "members": [{"member": "SiH3(NMe2)", "note": "1s of C in SiH3(NMe2), bonded to 3 H and N; its sort is unchecked against measurements", "r²SCAN": 285.77, "RPBE": 285.78, "PBEsol": 285.74}, {"member": "SiH2(NMe2)2", "note": "1s of C in SiH2(NMe2)2, bonded to 3 H and N; its own record has a doubt; its sort is unchecked against measurements", "r²SCAN": 285.25, "RPBE": 285.28, "PBEsol": 285.26}, {"member": "SiH(NMe2)3", "note": "1s of C in SiH(NMe2)3, bonded to 3 H and N; its own record has a doubt; its sort is unchecked against measurements. With a hole in every cell the work function is under 2 eV, so the species probably draws too many electrons.", "r²SCAN": 286.11, "RPBE": 286.1, "PBEsol": 286.05}], "agreement": {"margin": 0.1, "all methods": {"on_each_member's_sign": {"agree": 3, "disagree": 0}, "on_each_pair's_order": {"agree": 3, "disagree": 0}}, "RPBE against r²SCAN": {"on_each_member's_sign": {"agree": 3, "disagree": 0}, "on_each_pair's_order": {"agree": 3, "disagree": 0}, "mean_difference": 0.01, "mean_absolute_difference_as_percent_of_the_mean_size": 0.0, "mean_absolute_difference_in_changes_between_members_as_percent_of_their_mean_size": 4.7}, "PBEsol against r²SCAN": {"on_each_member's_sign": {"agree": 3, "disagree": 0}, "on_each_pair's_order": {"agree": 3, "disagree": 0}, "mean_difference": -0.0267, "mean_absolute_difference_as_percent_of_the_mean_size": 0.0, "mean_absolute_difference_in_changes_between_members_as_percent_of_their_mean_size": 8.1}}}, {"quantity": "shift from the substrate's own line, of a surface atom that the species has changed, in eV", "methods_and_checks": ["Plane-wave PAW DFT in VASP 6.6.1, as the difference of total energies with and without a core hole, corrected on a surface for the hole's periodic images. Each functional takes the same structure, which r²SCAN+rVV10 in our DFT code relaxed, mostly from a learned potential's proposal. Each element's binding energies are tied to one measured line, so the functionals' agreement on their size shows little, and it's their changes between members that test them. The runs have a frozen core, and on our test molecules r²SCAN's 2p shifts of Al, Si, P and S were on average 6 to 7% larger than all-electron PySCF's, by up to 0.6 eV, and some metals' were off by as large a share or more. A small shift whose initial- and final-state parts nearly cancel can be off by a larger one. A member with unlike atoms of an element gives the sort that its note names. Unless the quantity names an element, that atom can be of another element from one member to the next, as the one that binds comes first. Outside metals each face has its own zero, its vacuum level, so a change of binding energy between faces includes that of their potentials, and spectra wouldn't show it as it stands. Members can differ in their site and coverage, and their own records have the known errors."], "members": [{"member": "SiH3(NMe2)", "note": "2p3/2 of surface Si bonded to 3 Co, and to N of the species; its sort is unchecked against measurements", "r²SCAN": 0.0, "RPBE": -0.01, "PBEsol": 0.01}, {"member": "SiH2(NMe2)2", "note": "2p3/2 of surface Co bonded to 7 Si, and to Si of the species; its own record has a doubt; its sort is unchecked against measurements", "r²SCAN": 0.11, "RPBE": 0.09, "PBEsol": 0.09}, {"member": "SiH(NMe2)3", "note": "2p3/2 of surface Si bonded to 3 Co and 2 Si, and to N of the species; its sort is unchecked against measurements", "r²SCAN": 0.0, "RPBE": -0.01, "PBEsol": 0.01}], "agreement": {"margin": 0.1, "all methods": {"on_each_member's_sign": {"agree": 0, "disagree": 0, "too_close_to_tell": 3}, "on_each_pair's_order": {"agree": 0, "disagree": 0, "too_close_to_tell": 3}}, "RPBE against r²SCAN": {"on_each_member's_sign": {"agree": 0, "disagree": 0, "too_close_to_tell": 3}, "on_each_pair's_order": {"agree": 0, "disagree": 0, "too_close_to_tell": 3}, "mean_difference": -0.0133, "mean_absolute_difference_as_percent_of_the_mean_size": null, "mean_absolute_difference_in_changes_between_members_as_percent_of_their_mean_size": null}, "PBEsol against r²SCAN": {"on_each_member's_sign": {"agree": 0, "disagree": 0, "too_close_to_tell": 3}, "on_each_pair's_order": {"agree": 0, "disagree": 0, "too_close_to_tell": 3}, "mean_difference": 0.0, "mean_absolute_difference_as_percent_of_the_mean_size": null, "mean_absolute_difference_in_changes_between_members_as_percent_of_their_mean_size": null}}}]}